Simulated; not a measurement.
{"formula": "LiVPO4", "space_group": "Cmcm", "property": "phonon spectrum", "method": {"name": "harmonic phonons by finite displacements in r²SCAN+U", "program": "The DFT code for the forces and phonopy 4.13 for the interpolation, with our own scripts for the force constants and sums", "known_error": "In our tests of r²SCAN on magnetic insulators, mostly with a U, the highest optical frequency at Γ, without any longitudinal shift, was typically 1% from the measured one and at worst 35% (17 crystals), and the entropy, which lacks the spins' part, up to 22% too low (4)."}, "notes": ["The force constants are from frozen waves at 8 distinct wavevectors, on a superlattice that is at least 10 Å across.", "Its magnetic state has less symmetry than its space group, as has any distortion that comes with it, which can split modes, and where it makes two kinds of one named point, the softer is listed.", "The LO–TO splitting is from Born charges and ε∞ found by perturbation theory with PBEsol+U, on the crystal as relaxed in PBEsol+U, with a U of 2.4 eV on V, so the longitudinal modes and the highest frequency are less sure than the rest.", "The optical frequencies at Γ are without the shift of the longitudinal modes.", "The sums over the modes are given whether or not the crystal survives to each temperature, and leave out anharmonicity, thermal expansion and the spins' part.", "An instability between the calculated wavevectors could be missed, as could a weak one to a uniform strain.", "The Debye temperature is that of a Debye spectrum with the same mean frequency, and can lie far from the usual one, which rests on the sound waves.", "The dispersion's lines are in the reciprocal axes of the conventional cell, and run from Γ up to the wave that doubles the primitive cell. A point with * is interpolated, which is least sure for the lowest branches, and can make a real mode imaginary. At ζ = 0 the longitudinal modes have their shift for that direction. The moments make some equivalent directions unlike. Each line is only one of those, and its indices don't say which.", "Wavevectors q are in the reciprocal axes of the conventional cell. After ≡ comes the shortest equivalent one.", "The remaining notes are on the crystal's structure and ground state.", "In our tests on oxides, the gap in r²SCAN with a U missed measured ones by 0.5 eV on average, and was about as often too wide as too narrow.", "r²SCAN+U can choose the wrong magnetic order, or give one to a crystal that really has none."], "structure": {"cell": {"a": 5.535, "b": 8.382, "c": 6.09}, "sites": [["Li", "4c", 0, 0.336, 0.25], ["V", "4a", 0, 0, 0], ["P", "4c", 0, 0.6469, 0.25], ["O", "8f", 0, 0.2512, 0.5435], ["O", "8g", 0.2231, 0.5317, 0.25]], "relaxed_in": "r²SCAN+U (U = 1 eV on V)", "starting_structure": "a calculated one from the Alexandria database"}, "values": {"has_imaginary_modes": false, "highest_frequency_cm-1": 1164, "optical_frequencies_at_gamma_cm-1": [137, 191, 196, 200, 202, 237, 247, 249, 250, 260, 261, 262, 304, 332, 343, 346, 378, 384, 403, 447, 447, 459, 505, 506, 510, 533, 547, 590, 601, 622, 646, 922, 922, 922, 935, 1057, 1058, 1085, 1143], "highest_longitudinal_frequency_at_gamma_cm-1": 1163, "frequencies_at_zone_boundary_cm-1": {"q = (1, 0, 0) ≡ (0, 1, 0)": [119, 130, 149, 157, 175, 176, 193, 206, 211, 224, 231, 233, 247, 253, 280, 285, 314, 326, 329, 380, 400, 419, 461, 472, 483, 502, 506, 515, 522, 568, 600, 619, 636, 641, 930, 932, 942, 942, 1073, 1104, 1117, 1139], "q = (0, 0, 1/2)": [119, 119, 124, 124, 162, 162, 184, 184, 241, 241, 271, 271, 276, 276, 311, 311, 319, 319, 367, 367, 418, 418, 442, 442, 444, 444, 501, 501, 540, 540, 625, 625, 643, 643, 922, 922, 930, 930, 1055, 1055, 1160, 1160], "q = (1, 0, 1/2) ≡ (0, 1, 1/2)": [125, 125, 161, 161, 184, 184, 193, 193, 235, 235, 241, 241, 275, 275, 292, 292, 305, 305, 352, 352, 426, 426, 444, 444, 479, 479, 501, 501, 549, 549, 609, 609, 645, 645, 931, 931, 942, 942, 1088, 1088, 1121, 1121], "q = (1/2, 1/2, 0)": [131, 132, 135, 170, 173, 179, 191, 215, 229, 236, 239, 248, 268, 277, 283, 299, 301, 335, 342, 359, 401, 413, 445, 467, 471, 499, 508, 513, 545, 550, 594, 597, 639, 644, 921, 927, 929, 1000, 1056, 1103, 1117, 1117], "q = (1/2, 1/2, 1/2)": [144, 144, 166, 166, 202, 202, 214, 214, 232, 232, 264, 264, 271, 271, 282, 282, 298, 298, 359, 359, 425, 425, 436, 436, 465, 465, 506, 506, 544, 544, 619, 619, 632, 632, 928, 928, 960, 960, 1058, 1058, 1133, 1133]}, "dispersion_cm-1": {"(ζ, 0, 0)": {"ζ = 0": [0, 0, 0, 137, 196, 200, 202, 215, 237, 247, 249, 260, 261, 262, 271, 304, 343, 346, 378, 384, 392, 403, 447, 447, 459, 505, 506, 510, 540, 547, 590, 601, 622, 646, 922, 922, 935, 1057, 1058, 1060, 1085, 1143], "ζ = 1/2*": [107, 120, 144, 170, 175, 189, 210, 213, 217, 220, 247, 264, 274, 275, 293, 295, 303, 330, 331, 364, 393, 412, 444, 468, 471, 498, 510, 510, 543, 549, 592, 604, 638, 641, 924, 925, 934, 1016, 1060, 1098, 1099, 1121], "ζ = 1": [119, 130, 149, 157, 175, 176, 193, 206, 211, 224, 231, 233, 247, 253, 280, 285, 314, 326, 329, 380, 400, 419, 461, 472, 483, 502, 506, 515, 522, 568, 600, 619, 636, 641, 930, 932, 942, 942, 1073, 1104, 1117, 1139]}, "(0, ζ, 0)": {"ζ = 0": [0, 0, 0, 137, 191, 196, 200, 202, 237, 247, 249, 250, 260, 262, 263, 304, 332, 346, 359, 378, 384, 433, 447, 447, 459, 505, 510, 528, 533, 547, 601, 622, 627, 646, 922, 922, 935, 937, 1057, 1085, 1143, 1153], "ζ = 1/2*": [72, 80, 138, 146, 183, 196, 205, 209, 220, 224, 227, 232, 251, 255, 268, 316, 316, 330, 350, 368, 406, 429, 433, 464, 486, 505, 513, 514, 522, 563, 603, 607, 636, 647, 922, 931, 938, 941, 1061, 1093, 1131, 1150], "ζ = 1": [119, 130, 149, 157, 175, 176, 193, 206, 211, 224, 231, 233, 247, 253, 280, 285, 314, 326, 329, 380, 400, 419, 461, 472, 483, 502, 506, 515, 522, 568, 600, 619, 636, 641, 930, 932, 942, 942, 1073, 1104, 1117, 1139]}, "(0, 0, ζ)": {"ζ = 0": [0, 0, 0, 137, 191, 196, 200, 202, 237, 247, 249, 250, 261, 262, 263, 304, 332, 343, 346, 384, 396, 403, 447, 447, 459, 506, 510, 533, 540, 547, 590, 622, 636, 646, 922, 922, 922, 935, 1057, 1058, 1143, 1163], "ζ = 1/4*": [59, 62, 94, 171, 173, 179, 188, 190, 226, 248, 253, 260, 261, 285, 290, 296, 330, 331, 360, 374, 406, 407, 446, 446, 455, 478, 507, 517, 535, 545, 606, 629, 638, 646, 922, 922, 925, 933, 1056, 1056, 1150, 1164], "ζ = 1/2": [119, 119, 124, 124, 162, 162, 184, 184, 241, 241, 271, 271, 276, 276, 311, 311, 319, 319, 367, 367, 418, 418, 442, 442, 444, 444, 501, 501, 540, 540, 625, 625, 643, 643, 922, 922, 930, 930, 1055, 1055, 1160, 1160]}}, "density_of_states": {"bin_width_cm-1": 100, "percent_of_modes": [1, 15, 21, 11, 14, 11, 8, 0, 0, 9, 5, 5]}, "mean_frequency_cm-1": 480, "mean_frequency_by_element_cm-1": {"Li": 379, "V": 253, "P": 647, "O": 521}, "debye_temperature_of_the_mean_frequency_K": 922, "widest_gap_cm-1": 264, "branch_groups": [{"branches": 30, "range_cm-1": [0, 568], "kinetic_energy_percent": {"O": 52, "V": 20, "Li": 19}}, {"branches": 4, "range_cm-1": [590, 655], "kinetic_energy_percent": {"O": 73, "P": 18}}, {"branches": 8, "range_cm-1": [919, 1164], "kinetic_energy_percent": {"O": 68, "P": 32}}], "zero_point_energy_meV_per_atom": 89.3, "vibrational_free_energy_meV_per_atom": {"50 K": 89, "100 K": 89, "200 K": 83, "298 K": 71, "600 K": 3, "1000 K": -139}, "vibrational_entropy_J_per_K_mol_atoms": {"50 K": 0.4, "100 K": 2.6, "200 K": 8.7, "298 K": 14.5, "600 K": 28.1, "1000 K": 39.7}, "isochoric_heat_capacity_J_per_K_mol_atoms": {"50 K": 1.3, "100 K": 5.5, "200 K": 12.4, "298 K": 16.5, "600 K": 21.8, "1000 K": 23.7}, "isochoric_specific_heat_at_298_K_J_per_g_K": 0.756, "mean_on_site_force_constant_N_per_m": {"Li": 67, "V": 222, "P": 1016, "O": 342}, "rms_displacement_along_one_axis_at_298_K_Å": {"Li": 0.12, "V": 0.065, "P": 0.061, "O": 0.079}, "rms_displacement_along_one_axis_at_0_K_Å": {"Li": 0.087, "V": 0.039, "P": 0.038, "O": 0.055}, "rms_displacement_by_axis_at_298_K_Å": {"Li": {"a": 0.153, "b": 0.102, "c": 0.096}, "V": {"a": 0.064, "b": 0.064, "c": 0.067}, "P": {"a": 0.059, "b": 0.059, "c": 0.064}, "O": {"a": 0.083, "b": 0.078, "c": 0.078}}}, "ground_state": {"method": "r²SCAN+U", "program": "dft", "energy_above_hull_meV_per_atom": 0, "magnetic_order": "antiferromagnetic"}, "notes_on_the_results": {"notes": ["The zone's boundary is listed only where a wave doubles the cell. The softest mode there has 47% of its kinetic energy on V, 32% on O and 12% on Li, and moves the atoms mostly along a. Li moves furthest.", "The forces are those of its calculated antiferromagnetic order at 0 K."]}, "run_times": {"this_property": ["r²SCAN+U single point, 115 runs (spin-polarised): from 16 s (28 atoms, 64 k-points) to 2.0 min (56 atoms, 32 k-points) on 16 vCPUs, summing to 95 min.", "PBEsol+U single point (28 atoms, 36 k-points, spin-polarised): 21 s on 4 vCPUs (Intel Xeon).", "PBEsol+U single point (28 atoms, 140 k-points, spin-polarised): 16 s on 16 vCPUs (Intel Xeon).", "PBEsol+U relaxation (28 atoms, 36 k-points, spin-polarised, 6 steps): 17 s on 16 vCPUs (Intel Xeon).", "PBEsol+U single point with band energies, 2 runs (28 atoms, 140 k-points, spin-polarised): 9 s (bands at 10 k-points) and 23 s (bands at 65 k-points) on 16 vCPUs (AMD EPYC).", "PBEsol+U DFPT permittivity and Born charges with their ground state (28 atoms, 36 k-points, further k-points of its own for the field's response, spin-polarised): 65 s on 16 vCPUs (Intel Xeon).", "phonopy, phonon spectrum and thermal properties from given force constants (14 atoms): 8 s on 4 vCPUs (Intel Xeon).", "phonopy, phonon density of states from given force constants (14 atoms): 4 s on 4 vCPUs (Intel Xeon).", "phonopy, phonon dispersion from given force constants (14 atoms): 3 s on 4 vCPUs (Intel Xeon).", "Together these used 26 vCPU-hours."]}}